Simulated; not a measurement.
{"title": "an adsorbed MoO taking F from the terrace, and leaving as MoOF, on Mo(110) with 1 F on the cell's terrace", "sort": "a metal adatom's uptake of a ligand, and its desorption", "process": "chemical etching, by neutral molecules or atoms in a vacuum, with no ions, light or solvent", "equation": "*MoO + *F → MoOF(g)", "notation": "A star marks an atom or group that is bound to the metal, and (g) one molecule in the gas. The adatom is written with every ligand that touches it, whether or not that also touches the terrace.", "surface": "Mo(110), with one Mo adatom as *MoO, and 1 further F on the terrace in each cell (0.9 per nm²). A learned potential relaxed 240 arrangements, and DFT 3 of the lowest that have just those ligands on the adatom, a further F near it and a whole terrace. The lowest that kept those ligands and the terrace in DFT began the search for paths. But the energies count from a form that r²SCAN+rVV10 puts about 0.10 eV lower. It came from a later check, which compared the minima that DFT had already met with any new ones that a learned potential proposed and DFT relaxed, with the further F at any distance. Another may be lower still.", "series": [{"series": "A metal's adatom takes a ligand from the terrace and desorbs (the element that it takes: F; the atoms of that element that it already has: 0; its other ligands, which are O atoms: 1; the atoms of that element on the cell's terrace: 1)", "what_changes": "the metal and its face", "here": "Mo on Mo(110)"}, {"series": "A metal's adatom takes a ligand from the terrace and desorbs (the metal and its face: Mo on Mo(110); the atoms of that element that it already has: 0; its other ligands, which are O atoms: 1; the atoms of that element on the cell's terrace: 1)", "what_changes": "the element that it takes", "here": "F"}, {"series": "A metal's adatom takes a ligand from the terrace and desorbs (the metal and its face: Mo on Mo(110); the element that it takes: F; its other ligands, which are O atoms: 1; the atoms of that element on the cell's terrace: 1)", "what_changes": "the atoms of that element that it already has", "here": 0}, {"series": "A metal's adatom takes a ligand from the terrace and desorbs (the metal and its face: Mo on Mo(110); the element that it takes: F; the atoms of that element that it already has: 0; the atoms of that element on the cell's terrace: 1)", "what_changes": "its other ligands, which are O atoms", "here": 1}, {"series": "A metal's adatom takes a ligand from the terrace and desorbs (the metal and its face: Mo on Mo(110); the element that it takes: F; the atoms of that element that it already has: 0; its other ligands, which are O atoms: 1)", "what_changes": "the atoms of that element on the cell's terrace", "here": 1}], "method": {"slab": "The slab was cut from the bulk crystal, with 4 atomic layers. The lowest 2 are held at the bulk's places. For this record DFT relaxed all but the 32 held atoms of the slab's 67 (Mo₆₅OF), in a periodic cell of 10.89 by 10.89 Å at 109° (1.12 nm²) that is 22.5 Å high.", "dft": "Plane-wave PAW DFT, with a cutoff of 570 eV (around which the plane waves fade out), a 3×3 mesh of k-points centred on Γ, Gaussian smearing of 0.2 eV and a dipole correction. Each gas is one molecule in a box, at the same cutoff. Structures were converged on r²SCAN+rVV10's own forces, to 0.03 eV/Å unless a doubt says otherwise, by our optimiser, in which a learned potential only chooses the next point. Each energy is then a single point with a search for lower electronic states, magnetic ones included. The values in rev-vdW-DF2 and RPBE are such single points on r²SCAN+rVV10's structures, and not those methods' own minima or saddles. RPBE has no dispersion term, so can put a state that dispersion binds, as it does a large adsorbed molecule, far too high.", "search": "Paths were searched with the potential PET-MAD (PET-MAD-S 1.6, learned from r²SCAN without spin), with D3(BJ) added. From 2 choices of reacting atoms it relaxed 96 poses with the bonds half made, tried to climb from 2 of them to saddles, and drove the bonds from 10 other starts, and found 8 paths, repeats included. The choices were of these sorts: with F pulled along the terrace; with F pulled off the terrace. 6 of the lowest paths were then tried in DFT. The record gives the lowest, preferring those without side reactions. Each saddle has a negative curvature in DFT, and was followed down on both sides. A lower path, or another reaction altogether, may exist. Beside those counts, a second search from 22 new starts, with another learned potential, offered DFT two further paths. The path leaves out a move of over 1 Å on the terrace. So a learned potential tried 250 hops, turns and uptakes, in search of a whole route, with any minima that the terrace's symmetry or an exchange of like atoms relates taken as one. DFT sized 2 routes, by a few steps of relaxation at new minima, and across the proposed modes of new saddles.", "zero_point_terms": "They are harmonic, from the vibrations of 8 atoms at and around the reacting bonds, with all the others held.", "warnings": "The optimiser's points go through the program's interface for dynamics, which can warn of a trajectory's energy whenever the search jumps to an unrelated structure. A real change of electronic state at a given structure shows against its single point, and is then listed as a doubt."}, "known_errors": ["This sort of step hasn't been checked against measurements. In a related check of 14 measured bonds of H, O, Cl and I atoms to metals, r²SCAN+rVV10 overbound by a mean 12% (28% in the four with a halogen), where RPBE erred by 5%.", "In 25 such steps whose site and path were searched again, from other seeds and harder, the barrier moved by a mean 0.09 eV (16%). It fell by 0.1 to 0.2 eV in four, and rose by 0.1 to 0.5 eV in six. ", "Energies are electronic ones, extrapolated to no smearing, with no zero-point, thermal or entropy terms and no spin–orbit coupling. They hold for this slab and coverage, and the slab's size wasn't varied for this case.", "The adatom stands for one that a step edge, an ion or earlier etching has supplied, and the cost of making it isn't included. Real metals often etch through a thicker reacted layer, or as dimers and trimers, which weren't calculated."], "doubts": ["The leaving molecule has an open shell, for which semilocal DFT without spin–orbit coupling is less sure. That bears only on the energies to the gas."], "reacting_bonds": {"mechanism_searched": "The adatom binds one more F, which may also stay bound to the terrace. The path ends at the adsorbed MoOF, if that has a minimum, and the desorption is then given only as an energy.", "bonds_to_form": ["Mo65–F67"], "bonds_free_to_break_or_stay": ["Mo56–F67", "Mo51–F67"]}, "outcome": "One saddle was found on the path. The step's largest rise is from the path's end to the products apart. The barrier counts from before a move of 2.8 Å to the path's start, whose own saddle wasn't located. At the path's end the new ligand is on 1 terrace atom.", "values": [{"quantity": "barrier", "definition": "The energy of the saddle less that of the surface before the step. The path itself starts 0.12 eV above the latter, and no saddle between those two was converged.", "eV": {"r²SCAN+rVV10": 0.43, "rev-vdW-DF2": 0.34, "RPBE": 0.28}, "agreement": "The slab's 2 methods with dispersion span 0.09 eV, or 21% of r²SCAN+rVV10's value.", "zero_point_term_to_add_eV": {"r²SCAN+rVV10": -0.01}}, {"quantity": "reverse barrier", "definition": "The energy of the saddle less that of the path's end.", "eV": {"r²SCAN+rVV10": 0.62, "rev-vdW-DF2": 0.61, "RPBE": 0.61}, "agreement": "The slab's 2 methods with dispersion span 0.01 eV, or 2% of r²SCAN+rVV10's value.", "zero_point_term_to_add_eV": {"r²SCAN+rVV10": -0.02}}, {"quantity": "largest rise", "definition": "Each method's own largest rise from one state to a later one, between the reactants and the products, among the states that it calculated. In r²SCAN+rVV10 it's from the path's end to the products apart.", "eV": {"r²SCAN+rVV10": 5.45, "rev-vdW-DF2": 5.43, "RPBE": 4.05}, "agreement": "The slab's 2 methods with dispersion span 0.02 eV, or 0% of r²SCAN+rVV10's value.", "zero_point_term_to_add_eV": {"r²SCAN+rVV10": -0.04}}, {"quantity": "reaction energy", "definition": "The energy of the products apart less that of the surface before the step. It's negative where the step releases energy. The surface after was relaxed from this path's end, and may not be in its lowest form.", "eV": {"r²SCAN+rVV10": 5.25, "rev-vdW-DF2": 5.16, "RPBE": 3.71}, "agreement": "The slab's 2 methods with dispersion agree on the sign, and span 0.09 eV, or 2% of r²SCAN+rVV10's value. RPBE, without dispersion, has the same sign as r²SCAN+rVV10.", "zero_point_term_to_add_eV": {"r²SCAN+rVV10": -0.03}}, {"quantity": "reaction energy before anything leaves", "definition": "The energy of the path's end less that of the surface before the step. The path's end may not be the adsorbed product's lowest form.", "eV": {"r²SCAN+rVV10": -0.19, "rev-vdW-DF2": -0.27, "RPBE": -0.34}, "agreement": "The slab's 2 methods with dispersion agree on the sign, and span 0.08 eV, or 42% of r²SCAN+rVV10's value. RPBE, without dispersion, has the same sign as r²SCAN+rVV10.", "zero_point_term_to_add_eV": {"r²SCAN+rVV10": 0.01}}, {"quantity": "desorption energy of what leaves", "definition": "The energy of the products apart less that of the path's end. It includes the surface's relaxation afterwards, and no barrier to it was searched for. The path's end may not be the adsorbed product's lowest form.", "eV": {"r²SCAN+rVV10": 5.45, "rev-vdW-DF2": 5.43, "RPBE": 4.05}, "agreement": "The slab's 2 methods with dispersion agree on the sign, and span 0.02 eV, or 0% of r²SCAN+rVV10's value. RPBE, without dispersion, has the same sign as r²SCAN+rVV10.", "zero_point_term_to_add_eV": {"r²SCAN+rVV10": -0.04}}, {"quantity": "reaction energy to the lowest adsorbed product found", "definition": "The energy of the lowest adsorbed product of a separate search, to which no path was calculated, less that of the surface before the step. In it the adatom is on 4 terrace atoms, and has F at 1.87 Å (clear of the terrace) and O at 2.07 Å (on 3 terrace atoms).", "eV": {"r²SCAN+rVV10": -0.33, "rev-vdW-DF2": -0.44, "RPBE": -0.65}, "agreement": "The slab's 2 methods with dispersion agree on the sign, and span 0.11 eV, or 33% of r²SCAN+rVV10's value. RPBE, without dispersion, has the same sign as r²SCAN+rVV10."}, {"quantity": "desorption energy from the lowest adsorbed product found", "definition": "The energy of the products apart less that of this adsorbed product. No barrier to it was searched for.", "eV": {"r²SCAN+rVV10": 5.59, "rev-vdW-DF2": 5.6, "RPBE": 4.37}, "agreement": "The slab's 2 methods with dispersion agree on the sign, and span 0.01 eV, or 0% of r²SCAN+rVV10's value. RPBE, without dispersion, has the same sign as r²SCAN+rVV10."}], "rate_constants": {"about": "log₁₀ of rates in s⁻¹ over one saddle at one site, by harmonic transition-state theory. Each takes its method's energies, and r²SCAN+rVV10's quantum vibrations of the atoms that the zero-point terms cover, with those under 50 cm⁻¹ raised to that. The spread is that of the methods with dispersion. It isn't the whole error, since tunnelling, other paths, anharmonic motion and the other atoms' entropy are left out. None is given where a barrier is too low for the theory, or from a molecule that the method binds by under 3kT. They haven't been checked against measurements, and aren't rates of growth or etching.", "tables": [{"of": "From the surface before the step over the saddle. The products lie above this saddle, so the whole step can be far slower.", "rates": [{"celsius": 25, "log10_per_second": {"r²SCAN+rVV10": 5.6, "rev-vdW-DF2": 7.0, "RPBE": 8.1}, "spread_in_decades": 1.4}, {"celsius": 250, "log10_per_second": {"r²SCAN+rVV10": 8.7, "rev-vdW-DF2": 9.5, "RPBE": 10.2}, "spread_in_decades": 0.8}, {"celsius": 600, "log10_per_second": {"r²SCAN+rVV10": 10.4, "rev-vdW-DF2": 10.9, "RPBE": 11.2}, "spread_in_decades": 0.5}]}, {"of": "Backwards from the path's end over the saddle.", "rates": [{"celsius": 25, "log10_per_second": {"r²SCAN+rVV10": 2.6, "rev-vdW-DF2": 2.7, "RPBE": 2.7}, "spread_in_decades": 0.1}, {"celsius": 250, "log10_per_second": {"r²SCAN+rVV10": 7.0, "rev-vdW-DF2": 7.1, "RPBE": 7.1}, "spread_in_decades": 0.1}, {"celsius": 600, "log10_per_second": {"r²SCAN+rVV10": 9.4, "rev-vdW-DF2": 9.5, "RPBE": 9.5}, "spread_in_decades": 0.1}]}]}, "states": {"about": "All of these are r²SCAN+rVV10's, unless a key names another method. An atom's number is its place in the cell, and a bonded neighbour is any atom within about 1.3 times the sum of the covalent radii, which at a saddle can be a mere contact. Energies count from the surface before the step, with any arriving gas far away. An imaginary wavenumber is from DFT's curvature along a direction that the optimiser's model gave, so its size is a lower limit. Atoms' moments are Hirshfeld's. Where a molecule has no bound empty level, its LUMO is a state of its box. A d band's centre is taken from 10 eV below the Fermi level to 5 eV above. The dipole is the whole cell's, and is positive where its positive end is on top.", "in_order": [{"state": "the surface before the step", "is": "a minimum", "energy_eV": 0.0, "lengths_Å": {"Mo65–F67": 5.55, "Mo56–F67": 2.26, "Mo51–F67": 2.3}, "bonded_neighbours_Å": {"Mo51": "F67 2.30, 10 Mo at 2.60 to 3.17", "Mo56": "F67 2.26, 10 Mo at 2.66 to 3.17", "Mo65": "O66 2.15, Mo61 2.40, Mo50 2.43, Mo62 2.74, Mo49 2.89", "F67": "Mo52 2.15, Mo56 2.26, Mo51 2.30"}, "bader_charges_e": {"Mo51": 0.13, "Mo56": 0.13, "Mo65": 0.22, "F67": -0.76}, "work_function_eV": 4.3, "d_band_centres_from_the_fermi_level_eV": {"Mo51": -0.39, "Mo56": -0.41, "Mo65": -0.16}, "dipole_e_Å": 0.33}, {"state": "the path's start", "is": "a minimum", "energy_eV": 0.12, "lengths_Å": {"Mo65–F67": 3.51, "Mo56–F67": 2.12, "Mo51–F67": 3.7}, "other_bonds_since_the_reactants": "Mo53–Mo65, Mo53–F67, Mo54–Mo65 and Mo55–O66 formed, and Mo49–O66, Mo61–Mo65 and Mo62–Mo65 parted"}, {"state": "the saddle", "is": "a saddle", "energy_eV": 0.43, "lengths_Å": {"Mo65–F67": 2.49, "Mo56–F67": 2.4, "Mo51–F67": 4.35}, "angles_deg": {"Mo56–F67–Mo65": 134, "Mo51–F67–Mo65": 128}, "imaginary_wavenumber_per_cm": 136, "bonded_neighbours_Å": {"Mo51": "10 Mo at 2.65 to 3.16", "Mo56": "F67 2.40, 10 Mo at 2.65 to 3.18", "Mo65": "O66 1.98, Mo49 2.37, Mo53 2.51, Mo54 2.58, Mo50 3.19, F67 2.49", "F67": "Mo53 2.16, Mo56 2.40, Mo65 2.49"}, "bader_charges_e": {"Mo51": -0.06, "Mo56": 0.1, "Mo65": 0.53, "F67": -0.77}, "work_function_eV": 4.39, "dipole_e_Å": 0.27, "other_bonds_since_the_reactants": "Mo53–Mo65, Mo53–F67 and Mo54–Mo65 formed, and Mo49–O66, Mo50–Mo65, Mo52–F67, Mo61–Mo65 and Mo62–Mo65 parted"}, {"state": "the path's end", "is": "a minimum", "energy_eV": -0.19, "lengths_Å": {"Mo65–F67": 1.99, "Mo56–F67": 3.73, "Mo51–F67": 5.65}, "bonded_neighbours_Å": {"Mo51": "10 Mo at 2.64 to 3.14", "Mo56": "10 Mo at 2.61 to 3.20", "Mo65": "F67 1.99, O66 2.11, Mo54 2.39, Mo49 2.47, Mo53 2.67, Mo50 3.05", "F67": "Mo65 1.99, Mo53 2.28"}, "bader_charges_e": {"Mo51": -0.05, "Mo56": -0.06, "Mo65": 0.64, "F67": -0.72}, "work_function_eV": 4.5, "dipole_e_Å": 0.21, "other_bonds_since_the_reactants": "Mo53–Mo65, Mo53–F67, Mo54–Mo65 and Mo55–O66 formed, and Mo49–O66, Mo50–Mo65, Mo52–F67, Mo61–Mo65 and Mo62–Mo65 parted"}, {"state": "the surface after the step", "is": "a minimum", "bonded_neighbours_Å": {"Mo51": "10 Mo at 2.65 to 3.14", "Mo56": "10 Mo at 2.65 to 3.14"}, "bader_charges_e": {"Mo51": -0.07, "Mo56": -0.07}, "work_function_eV": 4.74, "dipole_e_Å": 0.08}, {"state": "the leaving gas", "is": "a molecule of MoOF", "lengths_Å": {"Mo65–F67": 1.88}, "bonded_neighbours_Å": {"Mo65": "O66 1.68, F67 1.88", "F67": "Mo65 1.88"}, "bader_charges_e": {"Mo65": 1.51, "F67": -0.68}, "moments_muB": {"molecule": 3.0, "Mo65": 2.99}, "homo_lumo_gap_eV": {"r²SCAN+rVV10": 1.99}}]}, "structures": {"about": "Positions in Å of the reacting groups and the atoms that hold them, with the vacuum along +z. The minima and saddles are r²SCAN+rVV10's. The slab is periodic in its plane, so two bonded atoms may be printed a cell apart.", "the path's start": "Mo49 3.59 5.20 12.62; Mo50 2.65 7.76 12.69; Mo51 1.72 10.31 12.56; Mo52 4.50 2.63 12.66; Mo53 6.34 5.16 12.74; Mo54 5.54 7.67 12.57; Mo55 4.48 10.22 12.68; Mo56 7.33 2.47 12.63; Mo65 4.54 6.44 14.43; O66 4.17 8.46 13.97; F67 6.08 3.30 14.13", "the saddle": "Mo49 3.56 5.07 12.53; Mo50 2.72 7.72 12.76; Mo51 1.81 10.27 12.59; Mo52 4.50 2.53 12.58; Mo53 6.42 5.12 12.65; Mo54 5.49 7.66 12.64; Mo55 4.50 10.33 12.60; Mo56 7.28 2.57 12.68; Mo65 4.77 5.90 14.39; O66 4.09 7.76 14.26; F67 6.23 3.87 14.40", "the path's end": "Mo49 3.63 5.17 12.62; Mo50 2.64 7.76 12.69; Mo51 1.72 10.32 12.58; Mo52 4.53 2.57 12.60; Mo53 6.38 5.09 12.75; Mo54 5.54 7.70 12.55; Mo55 4.49 10.21 12.69; Mo56 7.27 2.49 12.59; Mo65 4.77 6.42 14.41; O66 4.16 8.39 13.98; F67 6.13 5.09 15.01"}, "run_times": ["search for an adatom's site with the learned potential PET-MAD and D3(BJ), 2 runs (67 atoms): 364 to 367 s each on 16 vCPUs (Intel Xeon).", "r²SCAN+rVV10 relaxation, with the learned potential PET-MAD choosing the steps, 9 runs (64 to 67 atoms): 129 to 455 s each on 16 vCPUs (AMD EPYC, AMD EPYC 9755).", "r²SCAN+rVV10 single point, with a search for lower electronic states, 12 runs (64 to 67 atoms): 751 to 1,679 s each on 16 vCPUs (AMD EPYC, AMD EPYC 9755, Intel Xeon).", "r²SCAN+rVV10 relaxations of a molecule in the DFT code, from several shapes and spins (3 atoms): 2,107 s on 8 vCPUs (Intel Xeon).", "search for the step's paths with the learned potential PET-MAD and D3(BJ) (67 atoms): 475 s on 16 vCPUs (AMD EPYC).", "starts for a second search with the learned potential PET-MAD and D3(BJ) (67 atoms): 333 s on 8 vCPUs (AMD EPYC).", "searches for saddles and their ends with a learned potential, and not DFT, 6 runs (67 atoms): 5 to 144 s each on one shared H100.", "single points on a second search's paths with the learned potential PET-MAD and D3(BJ) (67 atoms): 39 s on 4 vCPUs (AMD EPYC).", "r²SCAN+rVV10 search for saddles and their ends in the DFT code, with the learned potential PET-MAD choosing the steps (67 atoms): 4,387 s on 16 vCPUs (Intel Xeon).", "r²SCAN+rVV10 relaxation of a molecule in the DFT code, with the learned potential PET-MAD choosing the steps, 2 runs (3 atoms): 113 to 134 s each on 8 vCPUs (AMD EPYC).", "r²SCAN+rVV10 single point of a molecule in the DFT code, with a search for lower electronic states, 2 runs (3 atoms): 43 to 55 s each on 8 vCPUs (AMD EPYC).", "rev-vdW-DF2 single point of a molecule in the DFT code, with a search for lower electronic states (3 atoms): 42 s on 8 vCPUs (AMD EPYC).", "RPBE single point of a molecule in the DFT code, with a search for lower electronic states (3 atoms): 25 s on 8 vCPUs (AMD EPYC).", "rev-vdW-DF2 single point, with a search for lower electronic states, 2 runs (67 atoms): 407 to 553 s each on 16 vCPUs (AMD EPYC 9755, Intel Xeon).", "RPBE single point, with a search for lower electronic states, 2 runs (67 atoms): 398 to 538 s each on 16 vCPUs (AMD EPYC, AMD EPYC 9755).", "rev-vdW-DF2 single points on 3 structures in the DFT code, with a search for lower electronic states (67 atoms): 1,685 s on 16 vCPUs (AMD EPYC).", "RPBE single points on 3 structures in the DFT code, with a search for lower electronic states (67 atoms): 1,138 s on 16 vCPUs (AMD EPYC).", "r²SCAN+rVV10 force constants by finite differences in the DFT code, 4 runs (64 to 67 atoms): 1,247 to 2,658 s each on 16 vCPUs (AMD EPYC, AMD EPYC 9755, Intel Xeon).", "r²SCAN+rVV10 force constants by finite differences in the DFT code (3 atoms): 179 s on 8 vCPUs (AMD EPYC).", "relaxations with a learned potential, and not DFT (67 atoms): 1 s on one shared H100.", "r²SCAN+rVV10 rough relaxation of a proposed saddle across its mode in the DFT code, with the learned potential PET-MAD choosing the steps, 9 runs (67 atoms): 153 to 294 s each on 16 vCPUs (AMD EPYC 9755, Intel Xeon 6975P-C).", "r²SCAN+rVV10 rough relaxation of a proposed minimum in the DFT code, with the learned potential PET-MAD choosing the steps, 6 runs (67 atoms): 199 to 295 s each on 16 vCPUs (AMD EPYC 9755, Intel Xeon 6975P-C)."]}